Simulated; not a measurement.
{"molecule": "[InI3]2", "what": "The cross section and rate for the ionisation of indium triiodide dimer by electrons, with its polarisability, in the gas", "formula": "I6In2", "about": "Each species is calculated as one molecule in vacuum, in its lowest form found. Molecules are chosen to fill series, and some have never been made.", "series": ["The ions of the dimer of MI3, in the gas", "The ions of the dimer of InX3, in the gas"], "method": {"structure": "The lowest form found of the neutral, a singlet, from starts that the learned potential OrbMol-v2 proposed. It was relaxed in ωB97X-D3(BJ), in PySCF.", "cross_section": "The binary-encounter-Bethe (BEB) model of Kim and Rudd (Phys. Rev. A 50, 3954), a formula with no fitted constant, on the binding and kinetic energies of Hartree–Fock orbitals from PySCF 2.15.1. Those are in def2-TZVP. The level with the largest share (90%) of the orbital that ωB97X-D3(BJ)'s ion lacks is moved to ωB97M-V's vertical ionisation energy, as is any that lies above that, and the others keep Hartree–Fock's energies, which are often too deep. The rates depend strongly on those levels, so they're rougher than the peak. It's the total over all the ions that a collision gives, but leaves out excitation followed by autoionisation. Orbitals of like energies are listed together. Atoms beyond Ne have that basis uncontracted, and SBKJC core potentials, after Huo and Kim (Chem. Phys. Lett. 319, 576). Ionisation from those cores is left out.", "on_G₀W₀'s_levels": "The same sum, on ωB97X-D3(BJ)'s orbitals in that basis, with their binding energies from PySCF's G₀W₀ (density-fitted, by analytic continuation), and with no level moved. Each estimates a band of the photoelectron spectrum, without spin–orbit coupling, though beyond about 20 eV a real band often breaks up into satellites. Levels that DFT puts deeper than 40 eV only keep DFT's energies, and are marked so. A level's make-up is Löwdin's, in the free atoms' orbitals.", "dipole_and_polarisability": "ωB97M-V without its VV10 term, in PySCF, with all electrons in x2c-TZVPPall and diffuse functions. The polarisability is the electronic part alone, from the dipole in small static fields."}, "checks_against_measurements": ["On 13 measured peak cross sections of main-group molecules (etchants, CO2 and halides of Si, Ga, Ge and Sn), BEB on Hartree–Fock's levels is off by a mean of 1.54 Å² (20.6%), and it misses the limits that were set beforehand (20% in values, 50% in their differences, and 85% of those with the right sign). Its mean signed error is -9.8%, and its largest is 3.71 Å². Its differences between related molecules are 38% off, and 10 of the 11 that are clearly not zero have the right sign. On those 13, BEB on G₀W₀'s levels is off by 22.7%, and misses the limits too. On 7 more (alcohols, oxides of nitrogen and C2H2), which are too few to judge, the two are off by 12.5% and 20.6%, or 16.1% and 19.5% with a rough value for SiMe4.", "The rates, and the cross sections away from the peak, aren't checked.", "On 240 measured photoelectron bands up to 20 eV, of 50 small closed-shell molecules with no metal (matched in order), G₀W₀ is off by a mean of 0.24 eV (1.6%) and at most 1.0 eV, which passes the limit of 3% that was set beforehand. On 58 measured first bands of closed shells, many with heavy atoms, G₀W₀ is off by a mean of 0.15 eV (1.3%) and at most 0.5 eV, which passes the limit of 3% that was set beforehand. Radicals' aren't checked.", "On 16 measured polarisabilities (of hydrides, halides, three metallocenes and OsO4), ωB97M-V is off by a mean of 0.31 Å³ (3.6%), which passes the limit of 6% that was set beforehand, as do its trends. It had no case like this one, so this counts as unchecked."], "vertical_ionisation_energy_eV": {"ωB97M-V": 9.21, "PBE0-D3(BJ)": 8.73, "r²SCAN-D4": 8.45, "B2GP-PLYP-D3(BJ)": 8.99}, "Hartree–Fock_orbitals_[binding_eV,kinetic_eV,electrons]": [[10.0, 14.8, 2, "moved to the ionisation energy"], [10.4, 14.1, 10], [10.6, 14.1, 4], [10.9, 16.3, 2], [11.4, 14.4, 2], [11.5, 16.4, 2], [11.9, 15.0, 4], [12.6, 14.4, 2], [12.8, 13.4, 4], [15.4, 14.3, 4], [24.3, 13.8, 8], [25.2, 17.0, 2], [26.1, 10.6, 2], [30.3, 120.3, 20], [99.7, 89.6, 12], [146.9, 59.7, 4]], "BEB_cross_section_Å²": {"10 eV": 0.189, "12 eV": 2.95, "15 eV": 9.8, "20 eV": 19.1, "30 eV": 29.1, "50 eV": 35.4, "70 eV": 35.3, "100 eV": 32.7, "200 eV": 24.4, "500 eV": 13.9, "1000 eV": 8.32}, "its_peak": {"eV": 58, "Å²": 35.7}, "BEB_rate_coefficient_for_Maxwellian_electrons_m³_per_s": {"kT = 2 eV": {"value": 1.5e-15, "with_the_methods'_highest_and_lowest_ionisation_energies": [1.5e-15, 1.7e-15]}, "kT = 3 eV": {"value": 1.2e-14, "with_the_methods'_highest_and_lowest_ionisation_energies": [1.2e-14, 1.3e-14]}, "kT = 5 eV": {"value": 6.9e-14, "with_the_methods'_highest_and_lowest_ionisation_energies": [6.9e-14, 7.2e-14]}, "kT = 10 eV": {"value": 3.1e-13, "with_the_methods'_highest_and_lowest_ionisation_energies": [3.1e-13, 3.2e-13]}}, "on_G₀W₀'s_levels": {"G₀W₀_levels_[binding_eV,kinetic_eV,electrons,make-up]": [[9.5, 15.2, 2, "99% I 5p"], [9.8, 14.4, 10, "99% I 5p"], [10.1, 14.6, 4, "96% I 5p"], [10.3, 16.9, 2, "97% I 5p"], [10.7, 14.7, 2, "99% I 5p"], [10.8, 16.9, 2, "88% I 5p"], [11.2, 15.4, 4, "87% I 5p"], [11.9, 14.1, 6, "78% I 5p"], [14.4, 15.3, 4, "54% I 5p, 31% In 5s"], [20.9, 16.4, 6, "80% I 5s"], [21.0, 18.9, 2, "84% I 5s"], [21.6, 24.2, 2, "78% I 5s"], [22.4, 12.5, 2, "74% I 5s"], [25.8, 117.5, 18, "97% In 4d"], [25.9, 107.4, 2, "90% In 4d"], [87.1, 89.9, 12, "100% In 4p", "DFT's"], [130.2, 60.5, 4, "99% In 4s", "DFT's"]], "BEB_cross_section_Å²": {"10 eV": 0.268, "12 eV": 4.52, "15 eV": 12.4, "20 eV": 22.3, "30 eV": 33.5, "50 eV": 39.8, "70 eV": 39.4, "100 eV": 36.3, "200 eV": 27.0, "500 eV": 15.3, "1000 eV": 9.15}, "its_peak": {"eV": 56, "Å²": 40.0}, "BEB_rate_coefficient_for_Maxwellian_electrons_m³_per_s": {"kT = 2 eV": 2.1e-15, "kT = 3 eV": 1.5e-14, "kT = 5 eV": 8.4e-14, "kT = 10 eV": 3.6e-13}, "agreement": "Its first level, at 9.51 eV, is within 1% of ωB97M-V's vertical ionisation energy without its spin–orbit shift. Its peak is 12% above that on Hartree–Fock's levels, and its rate at kT = 3 eV is 28% above theirs."}, "in_ωB97M-V": {"dipole_moment_D": 0.82, "mean_polarisability_Å³": 42.2}, "atoms_in_ωB97X-D3(BJ)_Å": "In 0.000 0.000 0.000; I -1.386 -0.171 2.394; I 1.458 -2.142 -0.242; I -1.606 0.910 -1.837; In 0.928 1.013 3.355; I 0.285 2.972 4.945; I 2.603 -0.887 3.950; I 1.632 2.058 0.886", "run_times": ["ωB97X-D3(BJ) relaxations of a neutral species, with its vibrations, and its single points in four functionals and with spin–orbit coupling, and its ions at that structure, its Hartree–Fock orbitals and its dipole in small fields, in PySCF (8 atoms): 6,746 s on 16 vCPUs (AMD EPYC).", "ωB97X-D3(BJ) single points of a neutral and its cation, with the neutral's Hartree–Fock orbitals and G0W0 levels, in PySCF (8 atoms): 1,134 s on 32 vCPUs (AMD EPYC)."]}